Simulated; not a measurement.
{"formula": "HgZnSe2", "space_group": "Pmn2_1", "property": "Seebeck coefficient against doping and temperature", "of": {"carriers": "holes"}, "method": {"name": "Boltzmann equation at a constant relaxation time, on HSE06's bands with spin–orbit coupling, as our own script fitted them to its levels and r²SCAN's", "program": "The DFT code and BoltzTraP2 26.3.1", "known_error": "In our tests on 16 doped crystals with gaps under 1 eV in r²SCAN, it missed 66 measured coefficients by 20 μV/K in the median, and nine in ten by under 70."}, "notes": ["BoltzTraP2 interpolated the bands from 253 k-points that symmetry leaves distinct, and misses further points near the edges by about 2 meV.", "Each mass is that of one parabolic band with as many holes and the same conductivity or Seebeck coefficient. Those are of the holes alone, and count the undoped crystal's own among them.", "The values without an axis are for grains of all orientations side by side.", "While one sign of carrier conducts, the coefficient depends on how the relaxation time changes with energy, and not on its length. The second set of values has scattering in proportion to the density of states, which in doped crystals missed measurements by more, nearly always falling short, and sometimes had the wrong sign.", "The highest power factor is sought among the dopings of 10¹⁷ to 10²¹ per cm³ that give the coefficient the carriers' own sign, and leave the Fermi level within 0.5 eV of the gap.", "Doping only moves the Fermi level in the static crystal's bands, which is crude at 10²¹ per cm³. Phonon drag and polarons are left out, and whether the crystal can be so doped or so heated isn't calculated."], "caution": "Some of these results are doubtful; see the notes after them.", "values": {"net_doping_per_cm3": [1e+18, 1e+19, 1e+20, 1e+21], "seebeck_coefficient_microvolt_per_K": {"300 K": [453, 265, 115, 32], "600 K": [569, 373, 191, 65], "900 K": [542, 434, 245, 98]}, "seebeck_coefficient_with_scattering_by_density_of_states_microvolt_per_K": {"300 K": [342, 163, 59, 10], "600 K": [474, 285, 125, 25], "900 K": [-287, 327, 175, 43]}, "seebeck_coefficient_by_axis_microvolt_per_K": {"a": {"300 K": [448, 260, 109, 23], "600 K": [558, 361, 178, 48], "900 K": [569, 417, 226, 76]}, "b": {"300 K": [433, 252, 155, 53], "600 K": [636, 443, 273, 105], "900 K": [377, 519, 331, 146]}, "c": {"300 K": [477, 288, 129, 38], "600 K": [589, 393, 207, 77], "900 K": [537, 453, 262, 110]}}, "conductivity_over_relaxation_time_1e18_per_ohm_m_s": {"300 K": [0.062, 0.59, 4.7, 32], "600 K": [0.047, 0.46, 4.2, 31], "900 K": [0.044, 0.4, 3.8, 31]}, "conductivity_over_relaxation_time_by_axis_1e18_per_ohm_m_s": {"a": {"300 K": [0.14, 1.3, 10, 55], "600 K": [0.1, 0.99, 8.8, 52], "900 K": [0.085, 0.81, 7.5, 49]}, "b": {"300 K": [0.0083, 0.075, 0.54, 14], "600 K": [0.0076, 0.076, 0.79, 15], "900 K": [0.013, 0.097, 1.0, 15]}, "c": {"300 K": [0.035, 0.34, 3.2, 27], "600 K": [0.031, 0.31, 3.0, 27], "900 K": [0.033, 0.3, 2.9, 27]}}, "undoped_seebeck_coefficient_microvolt_per_K": {"600 K": -495, "900 K": -335}, "undoped_seebeck_coefficient_with_scattering_by_density_of_states_microvolt_per_K": {"600 K": -675, "900 K": -443}, "undoped_seebeck_coefficient_by_axis_microvolt_per_K": {"a": {"600 K": -282, "900 K": -196}, "b": {"600 K": -702, "900 K": -470}, "c": {"600 K": -558, "900 K": -370}}, "undoped_conductivity_over_relaxation_time_1e18_per_ohm_m_s": {"600 K": 0.0012, "900 K": 0.032}, "undoped_conductivity_over_relaxation_time_by_axis_1e18_per_ohm_m_s": {"a": {"600 K": 0.0014, "900 K": 0.036}, "b": {"600 K": 0.0011, "900 K": 0.03}, "c": {"600 K": 0.0011, "900 K": 0.029}}, "undoped_carriers_of_each_sign_per_cm3": {"600 K": 3600000000000000.0, "900 K": 1.1e+17}, "fermi_level_below_the_valence_band_top_eV": {"300 K": [-0.06, 0.0, 0.09, 0.33], "600 K": [-0.2, -0.08, 0.06, 0.32], "900 K": [-0.37, -0.19, 0.01, 0.3]}, "conductivity_mass_in_electron_masses": {"300 K": [0.46, 0.48, 0.59, 0.88], "600 K": [0.6, 0.61, 0.67, 0.9], "900 K": [0.7, 0.7, 0.74, 0.92]}, "seebeck_mass_in_electron_masses": {"300 K": [0.73, 0.77, 0.92, 1.1], "600 K": [0.9, 0.91, 0.96, 1.1], "900 K": [0.98, 0.98, 1.0, 1.2]}, "highest_power_factor_over_relaxation_time_1e10_W_per_m_K2_s": {"300 K": 6.4, "600 K": 16, "900 K": 30}, "doping_at_that_power_factor_per_cm3": {"300 K": 8e+19, "600 K": 2e+20, "900 K": 5e+20}, "seebeck_coefficient_at_that_power_factor_microvolt_per_K": {"300 K": 130, "600 K": 142, "900 K": 131}, "gap_of_these_bands_eV": 0.82}, "structure": {"cell": {"a": 4.133, "b": 8.349, "c": 5.893}, "sites": [["Hg", "2a", 0, 0.1431, 0], ["Zn", "2a", 0, 0.6184, 0.0017], ["Se", "2a", 0, 0.3952, 0.7301], ["Se", "2a", 0, 0.864, 0.7813]], "relaxed_in": "r²SCAN+rVV10", "starting_structure": "a calculated one from the Alexandria database"}, "ground_state": {"method": "r²SCAN+rVV10", "program": "dft", "energy_above_hull_meV_per_atom": 24, "magnetic_order": "none"}, "notes_on_the_results": {"notes": ["The bands are r²SCAN's, corrected by a fit to HSE06's own levels at 40 k-points. Near the edges the fit misses a point that is left out of it by about 6 meV, on average.", "The bands have a gap of 0.82 eV, against a gap of 0.31 eV in r²SCAN with spin–orbit coupling. HSE06 was made self-consistent on a thin k-mesh, which can widen a narrow gap by about 0.05 eV.", "Within 0.3 eV of their top, the valence bands have maxima at Γ (one valley) and at Γ (one valley, 0.13 eV lower). Near the valence band's top the fit misses one of HSE06's own levels by 31 meV, so a valley there may be only the fit's, and the holes' masses and coefficients may be well off.", "The undoped crystal's own electrons and holes change the coefficient by 10 μV/K or more up to 10¹⁸ per cm³ at 900 K, and the second set's often at heavier doping and lower temperature too. Those values hang on the gap, and on giving electrons and holes the same relaxation time.", "The undoped values hang on the gap, and the coefficient above all on the assumption that electrons and holes have the same relaxation time. At 600 K they hold only for a perfect crystal, since a real one's defects can outnumber so few carriers. At 300 K the gap is too wide for the sums to give them.", "The remaining notes are on the crystal's structure and ground state.", "Another structure of this formula, one from Alexandria in space group I-42d, lies 7 meV per atom below the crystal.", "In r²SCAN+rVV10, a gap as narrow as this crystal's is often half the real one, or less."]}, "run_times": {"this_property": ["r²SCAN single point, 2 runs (8 atoms): 9 s (48 k-points) and 20 s (210 k-points) on 4 vCPUs (AMD EPYC).", "r²SCAN single point with band energies (8 atoms, 108 k-points, bands at 138 k-points): 14 s on 16 vCPUs (AMD EPYC).", "r²SCAN single point with band energies, 2 runs (8 atoms, 108 k-points, bands at 4 k-points): 14 to 16 s each on 4 vCPUs (AMD EPYC).", "r²SCAN+SOC single point with band energies, 8 runs (8 atoms, 96 k-points): from 12 s (bands at 3 k-points) to 34 s (bands at 95 k-points) on 16 vCPUs (AMD EPYC), summing to 2.9 min.", "Gaussian-process model of a hybrid's correction to the bands, 3 runs: 1 to 2 s each on 4 vCPUs (Intel Xeon), summing to 4 s.", "HSE06+SOC single point with band energies, 2 runs (8 atoms, 16 k-points, light settings): 2.2 min (bands at 13 k-points) and 3.2 min (bands at 18 k-points) on 16 vCPUs (AMD EPYC).", "BoltzTraP2, band interpolation and Boltzmann transport (8 atoms, 10 bands, 253 irreducible k-points): 12 s on 4 vCPUs (Intel Xeon).", "BoltzTraP2, band interpolation and search for valleys (8 atoms, 10 bands, 253 irreducible k-points): 9 s on 4 vCPUs (Intel Xeon).", "Together these used 2.4 vCPU-hours."]}}